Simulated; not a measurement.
{"formula": "C13H11Cl2N", "space_group": "P-1", "property": "refractive index and optical absorption", "method": {"name": "r²SCAN+rVV10 by independent particles, moved to HSE06's gap, without excitons, local fields, phonons or spin–orbit coupling", "program": "dft", "known_error": "In our tests on three crystals of molecules or rare-gas atoms the refractive index was 6 to 9% too high, partly because their relaxed cells are denser than the measured ones."}, "notes": ["Local fields, which are strong in a molecule or a molecular ion, would lower the index most along its bonds, and can halve the birefringence.", "The onsets rest on HSE06's gap, which is too narrow in such crystals, and leave out excitons, which lower a real edge and so take back much of that error, or reverse it. In our two tests, that gap lay 0.3 and 0.4 eV above the measured edge of absorption.", "Coordinates of k are in the reciprocal axes of the conventional cell.", "The remaining notes are on the crystal's structure and ground state.", "In a crystal of molecules, the gap in r²SCAN+rVV10 was typically 35 to 45% narrower than by G₀W₀ in our tests."], "values": {"refractive_index_at_long_wavelengths": 1.87, "electronic_permittivity": 3.48, "refractive_index_at_589_nm": 1.94, "refractive_index_at_589_nm_by_polarisation": {"at 38° from b": 1.58, "at 43° from a": 1.98, "at 53° from b": 2.19}, "birefringence_at_long_wavelengths": 0.51, "birefringence_at_589_nm": 0.609, "abbe_number": 15, "onset_of_direct_absorption_at_1_per_μm_eV": 3.87, "onset_above_band_gap_eV": 0.05, "onset_of_direct_absorption_at_10_per_μm_eV": 3.93, "direct_absorption_at_589_nm_per_μm": 0, "efficiency_of_an_ideal_solar_cell_0.5_μm_thick_by_direct_absorption_percent": 0.1}, "structure": {"cell": {"a": 8.191, "b": 8.727, "c": 9.064, "alpha": 108.55, "beta": 96.29, "gamma": 114.95}, "sites": [["C", "2i", 0.0161, 0.1656, 0.3763], ["C", "2i", 0.0204, 0.9753, 0.7743], ["C", "2i", 0.0695, 0.7225, 0.3825], ["C", "2i", 0.0928, 0.4441, 0.6711], ["C", "2i", 0.1134, 0.8711, 0.5299], ["C", "2i", 0.1457, 0.601, 0.8305], ["C", "2i", 0.1775, 0.1445, 0.8264], ["C", "2i", 0.2127, 0.4614, 0.5675], ["C", "2i", 0.2723, 0.0479, 0.588], ["C", "2i", 0.305, 0.1836, 0.7341], ["C", "2i", 0.3574, 0.7263, 0.8971], ["C", "2i", 0.3992, 0.633, 0.6186], ["C", "2i", 0.4359, 0.7946, 0.7723], ["H", "2i", 0.0788, 0.0539, 0.1556], ["H", "2i", 0.0772, 0.6811, 0.8144], ["H", "2i", 0.0895, 0.5456, 0.9167], ["H", "2i", 0.3692, 0.0763, 0.5158], ["H", "2i", 0.3714, 0.8734, 0.7452], ["H", "2i", 0.3897, 0.8425, 1.0096], ["H", "2i", 0.4127, 0.6715, 0.5151], ["H", "2i", 0.4267, 0.3196, 0.7786], ["H", "2i", 0.4227, 0.6495, 0.9274], ["H", "2i", 0.4128, 0.111, 0.1794], ["H", "2i", 0.5082, 0.5935, 0.636], ["N", "2i", 0.1739, 0.3297, 0.4253], ["Cl", "2i", 0.2187, 0.3172, 0.0107], ["Cl", "2i", 0.2261, 0.7543, 0.2661]], "relaxed_in": "r²SCAN+rVV10", "starting_structure": "a measured one from the Crystallography Open Database"}, "ground_state": {"method": "r²SCAN+rVV10", "program": "dft", "energy_above_hull_meV_per_atom": 199, "magnetic_order": "none"}, "notes_on_the_results": {"notes": ["Every transition is moved up by 0.71 eV, which makes the least direct gap 3.86 eV, as in HSE06. The band gap in HSE06 is 3.83 eV, and without phonons nothing is absorbed between the two.", "The transition across r²SCAN+rVV10's least direct gap, at the zone-boundary point k = (0.5, 0, 0), is forbidden or nearly so: its Kane energy 2|p|²/m is under 0.01 eV. The first transition at that point whose mean Kane energy is 1 eV or more lies 0.28 eV higher. But absorption is strong just above that gap, so the transition across the least direct gap doesn't describe the edge.", "Some polarisation reaches 1 per μm at 3.86 eV, and at 4.21 eV all of them do, a spread of 0.35 eV. The first polarisation lies at 52° from b and the last at 41° from b, 77° apart.", "Up to 11 eV, the mean ε₂, smoothed by 0.1 eV, has 5 peaks, of which the lowest in energy and the most prominent are 3.8 at 4.1 eV, 4.5 at 4.5 eV, 4.6 at 5.1 eV and 1.4 at 7.2 eV."]}, "run_times": {"this_property": ["HSE06 single point with band energies (54 atoms, 12 k-points, bands at 4 k-points): 28 s on 16 vCPUs (AMD EPYC).", "r²SCAN+rVV10 single point with independent-particle optics (54 atoms, 36 k-points, 212 bands, k·p interpolation between the k-points): 32 s on 16 vCPUs (AMD EPYC).", "r²SCAN+rVV10 single point with independent-particle optics (54 atoms, 36 k-points, 1 k-point for the optics, 76 empty bands): 27 s on 16 vCPUs (AMD EPYC).", "Together these used 23 vCPU-minutes."]}}